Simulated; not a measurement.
{"formula": "Ca3InP", "space_group": "C2/m", "property": "electric field gradients and quadrupole couplings", "method": {"name": "r²SCAN+rVV10", "program": "dft", "known_error": "In our tests on 74 crystals, 83 quadrupole couplings of various elements lay typically 10% from the measured ones, and within 25% four times in five, though small ones can be far off."}, "notes": ["The gradients are for atoms at rest. Vzz is the tensor's principal value of largest size. A coupling is the size of eQVzz/h, for the isotope's tabulated quadrupole moment Q (Stone, IAEA, INDC(NDS)-0833, 2021). A site's number counts its element's sites in the structure's order.", "Spin–orbit coupling is left out, which can move the gradients at and beside In. In our tests it moved some heavy elements' by next to nothing, and Bi's in Bi₂Se₃ by over half."], "caution": "Some of these results are doubtful; see the notes after them.", "values": {"sites": {"Ca1": {"Vzz_1e21_V_per_m2": 2.4, "asymmetry": 0.29, "isotope": "43Ca", "quadrupole_coupling_size_MHz": 2.37, "highest_NQR_line_MHz": 0.503}, "Ca2": {"Vzz_1e21_V_per_m2": -3.13, "asymmetry": 0.55, "isotope": "43Ca", "quadrupole_coupling_size_MHz": 3.09, "highest_NQR_line_MHz": 0.641}, "Ca3": {"Vzz_1e21_V_per_m2": 5.49, "asymmetry": 0.64, "isotope": "43Ca", "quadrupole_coupling_size_MHz": 5.42, "highest_NQR_line_MHz": 1.11}, "In": {"Vzz_1e21_V_per_m2": -8.15, "asymmetry": 0.82, "Vzz_axis": "along c", "isotope": "115In", "quadrupole_coupling_size_MHz": 152, "highest_NQR_line_MHz": 23.9}, "P": {"Vzz_1e21_V_per_m2": -1.1, "asymmetry": 0.22}}}, "structure": {"cell": {"a": 12.682, "b": 5.657, "c": 8.959, "beta": 109.54}, "sites": [["Ca", "4i", 0.0942, 0, 0.2185], ["Ca", "4i", 0.1728, 0, 0.6434], ["Ca", "4i", 0.3665, 0, 0.1029], ["In", "4i", 0.4027, 0, 0.5549], ["P", "4i", 0.1357, 0, 0.9322]], "relaxed_in": "r²SCAN+rVV10", "starting_structure": "a calculated one from the Alexandria database"}, "ground_state": {"method": "r²SCAN+rVV10", "program": "dft", "energy_above_hull_meV_per_atom": 91, "magnetic_order": "none"}, "notes_on_the_results": {"notes": ["By Löwdin's projections, In's p orbital along the axis of Vzz holds 1.05 electrons, and the two across it 0.86 each on average. These counts move charge from anions to cations, so they compare only between sites with like neighbours, and to about 0.03 electron. In our tests an imbalance of under 0.2 electron followed the gradient poorly.", "At Ca1, Ca2, Ca3 and P, a coarser mesh of k-points may change the gradient by up to a quarter, or by 0.04 × 10²¹ V/m² where it is small.", "Where the asymmetry is near 1, Vzz's sign and axis say little."]}, "run_times": {"this_property": ["r²SCAN+rVV10 single point with electric field gradients, 2 runs (10 atoms): 15 s (720 k-points) and 37 s (1,512 k-points) on 16 vCPUs (AMD EPYC).", "r²SCAN+rVV10 single point (10 atoms, 324 k-points): 18 s on 16 vCPUs (AMD EPYC).", "Together these used 19 vCPU-minutes."]}}